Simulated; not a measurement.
{"formula": "Be2Am2GeO7", "space_group": "P-42_1m", "property": "relaxed structure and formation energy", "method": {"name": "r²SCAN", "program": "dft", "known_error": "On compounds of Pa to Cm in our tests, with or without rVV10, it missed over 50 measured formation enthalpies by 0.07 to 0.08 eV per atom and 147 volumes by 2.2% on average."}, "notes": ["DFT took every step of the relaxation. No distortion of lower symmetry was looked for, except any that an order of spins or orbitals brings, so the crystal may be unstable against one.", "The values with spin–orbit coupling rest on a further run, with no atom moved and the spins started along c. All the others leave it out. With Pa to Cm we haven't tested the coupling's effect on the formation energy against measurement, and it can differ much between functionals and between programs.", "The hull is built from a list of measured and predicted phases of these elements, in the same method. Most of those were relaxed by a learned potential and then loosely by DFT, which in a few left the potential's cell as it was.", "In our tests the cohesive energies of Th to Cm missed by up to 1 eV per atom.", "The density takes Am's mass number as 243.", "A label such as O1 counts that element's sites, in the structure's order.", "Our list of phases has no other structure of this formula, so none was compared.", "Nearly all the compounds of Am from which the hull is built are copies of like elements' compounds, so a missing competing phase is likelier than usual.", "A partly filled 5f shell has several states in r²SCAN, and a calculation can end in one that is up to 0.1 eV per atom above the lowest, with another gap and another ranking of the magnetic orders. In our tests against measurement, r²SCAN bound trivalent americium too weakly, by about 0.8 eV for each Am atom, and tetravalent by 0.4. So it can make americium divalent where it really isn't.", "The moments on americium are the spins alone, without the orbital moment. In trivalent americium, the usual kind, the orbital moment cancels the spin, so americium may really have no moment.", "Americium has no stable isotope, so this crystal is radioactive.", "Its two gaps alone don't show whether spin–orbit coupling has inverted the bands.", "With spin–orbit coupling a gap in r²SCAN is usually too narrow, unless the bands are inverted, so it needn't be nearer the real one than the gap without.", "r²SCAN can choose the wrong magnetic order, or give one to a crystal that really has none."], "caution": "Some of these results are doubtful; see the notes after them.", "values": {"formation_energy_eV_per_atom": -2.837, "energy_above_hull_meV_per_atom": 0, "cohesive_energy_eV_per_atom": 5.83, "band_gap_eV": 0.56, "gap_is_direct": false, "least_direct_gap_eV": 0.57, "density_g_per_cm3": 8.17, "volume_Å3_per_atom": 11.67, "magnetic_order": "ferromagnetic", "kind_of_order_is_decided_in_this_method": false, "net_moment_μB_per_formula_unit": 12.0, "formation_energy_with_spin_orbit_eV_per_atom": -2.859, "band_gap_with_spin_orbit_eV": 0.22, "dimensions_of_bonding": 3, "is_polar": false, "nearest_neighbours_Å": {"Be–O": 1.57, "Ge–O": 1.75, "Am–O": 2.34}, "neighbours": {"Be": "4 O (1 at 1.57, 1 at 1.58 and 2 at 1.71 Å) [BeO₄ tetrahedron, angles 101 to 117°]", "Am": "8 O at 2.34 to 2.63 Å", "Ge": "4 O at 1.75 Å [GeO₄ tetrahedron]", "O1": "2 Be at 1.57 Å (131° apart) and 2 Am at 2.34 Å", "O2": "1 Be at 1.58 Å and 3 Am (1 at 2.38 and 2 at 2.52 Å)", "O3": "1 Be at 1.71 Å, 1 Ge at 1.75 Å and 2 Am at 2.47 and 2.63 Å"}, "shortest_distances_of_other_pairs_Å": {"Be–Be": 2.87, "Be–Ge": 2.95, "Be–Am": 3.15, "Am–Am": 3.41, "Am–Ge": 3.75}, "lowest_mixture_of_other_formulas": [{"formula": "Am2GeO5", "space_group": "P2_1/c", "share_of_atoms": 0.667, "formation_energy_eV_per_atom": -2.766, "structure_is_by_analogy": true}, {"formula": "BeO", "space_group": "P6_3mc", "share_of_atoms": 0.333, "formation_energy_eV_per_atom": -2.978, "structure_is_from": "the Materials Project"}], "energy_above_that_mixture_meV_per_atom": -1}, "structure": {"cell": {"a": 7.563, "c": 4.895}, "sites": [["Be", "4e", 0.1341, 0.6341, 0.0408], ["Am", "4e", 0.3405, 0.8405, 0.4999], ["Ge", "2a", 0, 0, 0], ["O", "2c", 0, 0.5, 0.1731], ["O", "4e", 0.142, 0.642, 0.7181], ["O", "8f", 0.077, 0.826, 0.2032]], "relaxed_in": "r²SCAN", "before_relaxation": {"source": "a guess, made by putting other elements into another crystal's structure, with its cell estimated from like compounds, by learned potentials and a fit to DFT's volumes", "space_group": "P-42_1m", "cell": {"a": 7.569, "c": 4.894}, "sites": [["Be", "4e", 0.1336, 0.6336, 0.0413], ["Am", "4e", 0.3408, 0.8408, 0.4963], ["Ge", "2a", 0, 0, 0], ["O", "2c", 0, 0.5, 0.1727], ["O", "4e", 0.1416, 0.6416, 0.7182], ["O", "8f", 0.0782, 0.8268, 0.2063]]}}, "notes_on_the_results": {"notes": ["One compound that might be among its lowest competing phases, Am₂Ge₂O₇ (structure by analogy, space group P-1, with 132 atoms in its primitive cell), went uncalculated, so the energy above the hull may be too low.", "Through its 4 O, Be shares edges with 3 Am, and corners with 1 Be (Be–O–Be 131°), 3 Am and 2 Ge. Through its 8 O, Am shares a face with 1 Am, edges with 3 Be and 4 Am, and corners with 3 Be and 4 Ge. Through its 4 O, Ge shares corners with 4 Be and 8 Am.", "The formation energy is relative to hcp Be, distorted double hcp Am (antiferromagnetic in r²SCAN, unlike the real metal), diamond Ge and O₂ molecules.", "The relaxed crystal is itself among the listed phases, one built by analogy with a form of Pr₂Be₂GeO₇.", "The magnetic order is undecided, since the lowest states are too close to rank with confidence.", "The gap depends on the order: in r²SCAN and on the same k-points, another state, with a net moment of 6.0 μB per formula unit, has a gap that is 0.09 eV wider.", "The band gap is indirect, from X to Z. Both edges of the gap belong to the majority spin. The least direct gap within one spin lies at Γ. r²SCAN puts the filled 5f levels of americium too high and the empty ones too low, so the real gap may be much wider than r²SCAN's, as it was by 1.5 to 2 eV in our tests of three dioxides."]}, "run_times": {"relaxation_and_ground_state": ["r²SCAN single point, 3 runs (24 atoms, spin-polarised): from 2.1 min (45 k-points) to 3.5 min (72 k-points, light settings) on 4 vCPUs (Intel Xeon), summing to 8.9 min.", "r²SCAN single point, 15 runs (spin-polarised): from 29 s (48 atoms, 32 k-points, light settings) to 13 min (96 atoms, 16 k-points, light settings) on 16 vCPUs, summing to 37 min.", "r²SCAN relaxation, 4 runs (spin-polarised): from 3.1 min (24 atoms, 72 k-points, 7 steps) to 70 min (48 atoms, 36 k-points, 15 steps) on 16 vCPUs (Intel Xeon), summing to 2.0 h.", "r²SCAN relaxation, with its SCF unconverged, 3 runs (spin-polarised): from 3.1 min (48 atoms, 32 k-points) to 15 min (24 atoms, 72 k-points, 7 steps) on 16 vCPUs (Intel Xeon), summing to 22 min.", "r²SCAN single point with band energies, 3 runs (24 atoms, spin-polarised): from 41 s (128 k-points, bands at 13 k-points) to 2.0 min (128 k-points, bands at 72 k-points) on 16 vCPUs, summing to 4.0 min.", "r²SCAN+SOC single point with band energies, 2 runs (24 atoms, 48 k-points): 3.9 min (bands at 15 k-points) and 13 min (with a search for the band edges over many further k-points) on 16 vCPUs (Intel Xeon).", "Together these used 54 vCPU-hours."]}}